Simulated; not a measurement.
{"formula": "Li2Hg(HF2)F4", "space_group": "C2/m", "property": "band gap", "method": {"name": "HSE06, without phonons or spin–orbit coupling, but for the values that name the coupling", "program": "dft", "known_error": "We have no test on such magnets, and in our tests on 44 magnetic insulators of 3d metals HSE06 missed the measured gap by 0.7 eV on average."}, "notes": ["Whether the gap is direct is judged in the zone of the magnetic cell, which is twice as large as the crystal's primitive cell and folds its bands.", "That is with the moments along c, and is only an estimate, since a magnet's band edges may be other states in the two methods.", "The remaining notes are on the crystal's structure and ground state.", "r²SCAN can choose the wrong magnetic order, or give one to a crystal that really has none."], "values": {"band_gap_eV": 2.27, "gap_type": "indirect", "least_direct_gap_eV": 2.31, "band_gap_with_spin_orbit_eV": 2.24, "sizes_of_the_largest_moments_within_atomic_spheres_μB": {"Hg": 0.36, "F": 0.16}}, "structure": {"cell": {"a": 5.577, "b": 8.569, "c": 4.517, "beta": 95.95}, "sites": [["Li", "4g", 0, 0.3308, 0], ["Hg", "2c", 0, 0, 0.5], ["H", "2d", 0, 0.5, 0.5], ["F", "4i", 0.4019, 0, 0.267], ["F", "8j", 0.1626, 0.1696, 0.7752]], "relaxed_in": "r²SCAN", "starting_structure": "a calculated one from the Alexandria database"}, "ground_state": {"method": "r²SCAN", "program": "dft", "energy_above_hull_meV_per_atom": 4, "band_gap_eV": 0.95, "band_gap_with_spin_orbit_eV": 0.92, "magnetic_order": "antiferromagnetic"}, "notes_on_the_results": {"notes": ["The gap with spin–orbit coupling is HSE06's, less the 0.03 eV that the coupling takes from the gap in r²SCAN on this structure."]}, "run_times": {"this_property": ["HSE06 single point with band energies (20 atoms, 32 k-points, bands at 9 k-points, spin-polarised): 27 s on 16 vCPUs (AMD EPYC)."]}}